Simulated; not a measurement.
{"formula": "Cs3NaPb4", "space_group": "Cmcm", "property": "lattice thermal conductivity", "of": {"temperature_K": 600}, "method": {"name": "the phonons' Boltzmann equation with three-phonon, four-phonon and isotope scattering, and wave-like tunnelling between branches, on forces from r²SCAN", "program": "The DFT code, phono3py 4.13 and FourPhonon 1.3, with our own scripts for the force constants", "known_error": "In our tests near 300 K, some in PBEsol, crystals that were too anharmonic for this method or had imaginary modes came out at 0.3 to 4 times the measured value."}, "notes": ["An element's sites are numbered in the order in which the structure lists them.", "Wavevectors q are in the reciprocal axes of the conventional cell. After ≡ comes the shortest equivalent one.", "The vibrations are calculated without spin–orbit coupling, which can shift them with such heavy atoms."], "caution": "Some of these results are doubtful; see the notes after them.", "values": {"conductivity_W_per_m_K": null}, "structure": {"cell": {"a": 7.416, "b": 17.507, "c": 11.175}, "sites": [["Cs", "4c", 0, 0.2373, 0.25], ["Cs", "8f", 0, 0.3885, 0.5548], ["Na", "4a", 0, 0, 0], ["Pb", "8f", 0, 0.1715, 0.6137], ["Pb", "8g", 0.2179, 0.9528, 0.25]], "relaxed_in": "r²SCAN", "starting_structure": "a measured one from the Crystallography Open Database"}, "ground_state": {"method": "r²SCAN", "program": "dft", "energy_above_hull_meV_per_atom": 0, "magnetic_order": "none"}, "notes_on_the_results": {"notes": ["The conductivity isn't settled, since in displacements as large as thermal motion's at 600 K the cubic forces are 36.6% of the harmonic ones, and we trust force constants of the lattice at rest only up to 30%. The fitted force constants give no imaginary phonon.", "Its phonons' widths are on average 15.6% of their frequencies, counting none as over 100%, where we trust this perturbation theory only up to 8%. Without four-phonon scattering, whose calculated rates are unsure once they are so high, the mean width would be 6.8%. The solution itself came to 0.12 W/(m K), as a mean over directions. That and the figures below may be far off, and count as no values. In our tests, crystals that were too anharmonic mostly came out at 0.4 to 0.9 times their measured conductivities, but CuI at 4 times. The force constants were fitted to the forces in 86 randomly displaced supercells, with Born charges found by perturbation theory with r²SCAN.", "By direction, the solution came to 0.11 W/(m K) along a, 0.11 along b and 0.13 along c.", "The heat capacity is 0.91 MJ/(m³ K). In displacements as large as classical thermal motion's, the cubic forces are 37% of the harmonic ones. The strongest bonds set that figure, which says little of a loosely held atom. Over all the modes, most of which carry little heat, the phonons' widths are on average 15.6% of their frequencies, and would be 6.8% without four-phonon scattering. Four-phonon collisions make 23% of the scattering of those that carry the heat.", "Half of the heat is carried by phonons below 13 cm⁻¹, and nine tenths below 43, in a spectrum that reaches 191 and whose widest gap runs from 132 to 186. Half is carried by free paths of over 5.2 nm, in modes that hold 0.56% of the heat capacity. Half is carried by phonons that are faster than 0.90 km/s, and half by those that live longer than 4.7 ps. These medians follow whichever modes still carry the heat, so more scattering can raise them.", "By frequency, in steps of 10 cm⁻¹ from zero, the shares of the heat are 34, 42, 8, 5, 4, 1 and 2%, with 4% above 70. By branch, counted from the lowest at each wavevector, the first 6 carry 21, 27, 29, 3, 0 and 1%, and the other 42 together 19%.", "These are the 8 modes with the largest shares of the heat on this mesh of 378 wavevectors, each with its number of equivalent wavevectors, its frequency, speed and lifetime, and their joint share: branch 3 at q = (1/9, 0, 0), ×2, 9 cm⁻¹, 1.8 km/s, 18 ps, 4.9%; branch 3 at q = (0, 1/3, 0), ×2, 12 cm⁻¹, 1.7 km/s, 11 ps, 3.6%; branch 3 at q = (1/9, 0, 1/7), ×4, 12 cm⁻¹, 1.6 km/s, 8.5 ps, 3.4%; branch 3 at q = (0, 0, 1/7), ×2, 8 cm⁻¹, 1.7 km/s, 14 ps, 2.8%; branch 3 at q = (1/9, 1/3, 0), ×4, 14 cm⁻¹, 1.6 km/s, 5.9 ps, 2.6%; branch 3 at q = (0, 1/3, 1/7), ×4, 14 cm⁻¹, 1.6 km/s, 5.5 ps, 2.5%; branch 3 at q = (1/9, 1/3, 1/7), ×8, 16 cm⁻¹, 1.4 km/s, 3.9 ps, 2.5%; branch 2 at q = (0, 0, 1/7), ×2, 4 cm⁻¹, 1.0 km/s, 33 ps, 2.4%. The modes nearest Γ also stand for the longer waves that the mesh misses, so their shares, and those of the lowest frequencies, depend on the mesh. The four-phonon rates are sampled at random, so the lifetime and share of a mode that is scattered mostly that way can be far off.", "It would be 26% higher without four-phonon scattering, the same with one isotope of each element, and the same by relaxation times, which treat every collision as resisting the flow. Tunnelling between modes gives 50% of it, or 0.06 W/(m K), which is left out of the shares of the heat above. Our own correction for the longest sound waves, which phono3py's mesh samples poorly, gives 8% of the conductivity. In grains of 100 nm, whose walls scatter every phonon, it is 0.11 W/(m K), or 92% as much. That includes 0.06 W/(m K) of tunnelling, which was calculated again with the walls' scattering added to the modes' widths. Of the heat in those grains, tunnelling aside, half is carried below 14 cm⁻¹ and nine tenths below 45, and the lowest three branches carry 74%. With tunnelling, the conductivity within such a grain is 0.11 W/(m K) along a, 0.11 along b and 0.12 along c. Tunnelling isn't calculated again for the mean values without four-phonon scattering and with one isotope of each element, but is held at 0.06 W/(m K).", "By the fitted force constants, the lowest optical mode at Γ is 21 cm⁻¹, moving the atoms mostly along a, with 90% of its kinetic energy on Pb (69% on Pb1 and 20% on Pb2) and 10% on Cs (10% on Cs1); and the lowest mode of the waves that double the cell, at the zone-boundary point q = (1, 0, 0) ≡ (0, 1, 0), is 12 cm⁻¹, moving the atoms mostly along c, with 79% of its kinetic energy on Pb (52% on Pb1 and 27% on Pb2) and 20% on Cs (19% on Cs2). Under 40 cm⁻¹ the fit can be off by tens of cm⁻¹, and can hide a weak instability. A mode can be low because its atoms are heavy, so these shares needn't show which atom is held most loosely.", "At 600 K its phonons are strongly damped. Heat then also shifts their frequencies, which is left out, and can change the value by a third or more.", "A separate calculation of its harmonic spectrum, by frozen waves, found no imaginary mode at its own wavevectors.", "The remaining notes are on the crystal's structure and ground state.", "Spin–orbit coupling narrows the gap in r²SCAN little, if at all. In our tests on such compounds of Pb, Bi or Po, that gap was typically 20 to 30% narrower than HSE06's, which may itself be too wide."]}, "run_times": {"this_property": ["Drawing of randomly displaced supercells: 1 s on 4 vCPUs (AMD EPYC).", "r²SCAN single point, 90 runs: from 8 s (64 atoms, 2 k-points) to 62 s (80 atoms, 2×2×2 k-mesh) on 16 vCPUs, summing to 37 min.", "r²SCAN DFPT permittivity and Born charges with their ground state (16 atoms, 45 k-points, 360-point k-mesh for the density and further k-points of its own for the field's response): 8.5 min on 16 vCPUs (AMD EPYC).", "phono3py and FourPhonon, phonon Boltzmann transport with three-phonon scattering and randomly sampled four-phonon processes, after a fit of force constants to given forces (16 atoms, 378 three-phonon q-points): 4.7 min on 16 vCPUs (AMD EPYC).", "Together these used 13 vCPU-hours."]}}